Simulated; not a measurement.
{"formula": "MnZnB", "space_group": "Cmcm", "property": "relaxed structure and formation energy", "method": {"name": "r²SCAN", "program": "dft", "known_error": "On magnetic metals in our tests, it missed measured formation enthalpies by 0.08 eV per atom and volumes by 2% on average. Its competing phases and elements may have used any of our builds. Put on one zero, their energies agreed within 0.13 meV per atom in nine of ten, but about one magnetic run in fifty ended in another state."}, "notes": ["A learned potential took the relaxation's first steps, and DFT finished it. No distortion of lower symmetry was looked for, except any that an order of spins or orbitals brings, so the crystal may be unstable against one.", "The hull is built from a list of measured and predicted phases of these elements, in the same method. Most of those were relaxed by a learned potential and then loosely by DFT, which in a few left the potential's cell as it was.", "In our tests the cohesive energies of 22 transition metals missed by 0.4 eV per atom on average, and a compound carries its elements' errors in proportion.", "The states at the Fermi level are averaged over about 0.1 eV.", "Our list of phases has no other structure of this formula, so none was compared.", "r²SCAN can give a metal moments that are too large, or that the real one lacks, and can choose the wrong order."], "values": {"formation_energy_eV_per_atom": -0.219, "energy_above_hull_meV_per_atom": 93, "cohesive_energy_eV_per_atom": 3.85, "band_gap_eV": 0.0, "states_at_fermi_level_per_eV_per_atom": 0.35, "unenhanced_sommerfeld_coefficient_mJ_per_K2_per_mol_of_atoms": 0.82, "density_g_per_cm3": 6.86, "volume_Å3_per_atom": 10.57, "magnetic_order": "antiferromagnetic", "kind_of_order_is_decided_in_this_method": true, "net_moment_μB_per_formula_unit": 0.0, "dimensions_of_bonding": 3, "is_polar": false, "nearest_neighbours_Å": {"B–B": 1.77, "Mn–B": 2.21, "Zn–B": 2.29}, "neighbours": {"Mn": "6 B (2 at 2.21 and 4 at 2.24 Å), 4 Zn at 2.68 Å and 6 Mn (2 at 2.73, 2 at 2.99 and 2 at 3.04 Å)", "Zn": "1 B at 2.29 Å, 4 Zn at 2.58 Å and 4 Mn at 2.68 Å", "B": "2 B at 1.77 Å (116° apart), 6 Mn (2 at 2.21 and 4 at 2.24 Å) and 1 Zn at 2.29 Å"}, "lowest_mixture_of_other_formulas": [{"formula": "MnB", "space_group": "Pnma", "share_of_atoms": 0.667, "formation_energy_eV_per_atom": -0.468, "structure_is_from": "the Materials Project"}, {"formula": "Zn", "share_of_atoms": 0.333}], "energy_above_that_mixture_meV_per_atom": 93}, "structure": {"cell": {"a": 3.038, "b": 13.952, "c": 2.994}, "sites": [["Mn", "4c", 0, 0.0818, 0.25], ["Zn", "4c", 0, 0.3022, 0.25], ["B", "4c", 0, 0.4663, 0.25]], "relaxed_in": "r²SCAN", "before_relaxation": {"source": "a calculated one from the Alexandria database", "space_group": "Cmcm", "cell": {"a": 2.869, "b": 14.588, "c": 2.871}, "sites": [["Mn", "4c", 0, 0.0764, 0.25], ["Zn", "4c", 0, 0.3078, 0.25], ["B", "4c", 0, 0.4662, 0.25]]}}, "notes_on_the_results": {"notes": ["The formation energy is relative to antiferromagnetic δ-Mn (lower in r²SCAN than its usual form), hcp Zn and α-rhombohedral B."]}, "run_times": {"relaxation_and_ground_state": ["The learned potential PET-OMat, first guess at the structure, which DFT may not use (6 atoms): 8 s on 4 vCPUs (Intel Xeon).", "r²SCAN single point, 11 runs (6 atoms): from 7 s (160 k-points, spin-polarised) to 24 s (800 k-points, spin-polarised, light settings) on 4 vCPUs, summing to 2.9 min.", "r²SCAN single point, 13 runs (spin-polarised): from 6 s (12 atoms, 360 k-points, light settings) to 23 s (24 atoms, 240 k-points, light settings) on 16 vCPUs, summing to 2.1 min.", "r²SCAN relaxation, 4 runs (spin-polarised): from 8 s (6 atoms, 640 k-points, 9 steps) to 18 s (12 atoms, 320 k-points, 7 steps) on 16 vCPUs (AMD EPYC), summing to 50 s.", "r²SCAN relaxation (6 atoms, 640 k-points, 7 steps): 31 s on 4 vCPUs (Intel Xeon).", "r²SCAN single point with band energies (12 atoms, 660 k-points, bands at 452 k-points, spin-polarised): 28 s on 16 vCPUs (AMD EPYC).", "Together these used 68 vCPU-minutes."]}}